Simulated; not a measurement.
{"formula": "LaYGa2", "space_group": "P4/mmm", "property": "optical response and colour of a metal", "method": {"name": "r²SCAN", "program": "dft", "known_error": "In our tests on 21 metals, its reflectance near 633 nm missed the measured one by 4 percentage points in the median, but by 19 to 28 in copper, TiN and AuAl₂, and in an earlier test by 38 in VN."}, "notes": ["The spectrum is that of independent particles, without local fields or spin–orbit coupling. The free electrons' damping isn't calculated, but taken as 0.1 eV. The transitions between bands are smeared by 0.1 eV, and their lifetimes, which would smooth peaks and dips, are left out.", "A reflectance is a flat surface's at normal incidence, and the colour is that of its mirror reflection in daylight. They and ε are means over polarisations. The film is free-standing and has that mean ε, and the sunlight is AM1.5G. The sphere is far smaller than the wavelength, and a value for a range is a mean over photon energy.", "r²SCAN misplaces the f levels of La, so the transitions from or to them are unreliable.", "The lowest plasmon is taken as the first energy at which ε₁ rises through zero with an ε₂ under 2, or under 5 if that zero is sharp. The strongest peak of energy loss can lie far higher. Over 8 eV ε₁ often grazes zero, so the plasmon can be many eV wide, and another zero could have counted. Its energy hasn't been tested against measurement."], "caution": "The crystal's structure or ground state is in some doubt; see the notes after the results.", "structure": {"cell": {"a": 3.673, "c": 7.316}, "sites": [["La", "1a", 0, 0, 0], ["Y", "1b", 0, 0, 0.5], ["Ga", "2h", 0.5, 0.5, 0.2747]], "relaxed_in": "r²SCAN", "starting_structure": "a calculated one from the Alexandria database"}, "values": {"unscreened_plasma_energy_of_free_electrons_eV": 3.87, "least_unscreened_plasma_energy_over_polarisations_eV": 3.04, "polarisation_of_plasmon_and_onset": "across c", "lowest_plasmon_eV": 13.03, "interband_onset_eV": null, "reflectance_percent": {"450 nm": 61, "550 nm": 64, "633 nm": 62, "650 nm": 61}, "permittivity_at_633_nm": {"ε1": -3.5, "ε2": 30}, "interband_ε2": {"0.5 eV": 5.3, "0.75 eV": 21, "1 eV": 42, "1.25 eV": 47, "1.5 eV": 36, "2 eV": 29, "3 eV": 12, "5 eV": 4.7}, "plasmonic_quality_−ε1/ε2_at_633_nm": 0.12, "colour_CIELAB": {"L*": 84, "a*": -2, "b*": 2, "C*": 3}, "sunlight_absorbed_by_an_opaque_piece_percent": 38, "daylight_through_a_10_nm_film_percent": 17, "width_of_hyperbolic_range_eV": 0.04, "absorption_of_a_small_sphere_in_water_um2_per_um3": {"400 to 700 nm": 14, "700 to 1350 nm": 3.4}, "mean_interband_ε2_from_800_to_2500_nm": 33}, "ground_state": {"method": "r²SCAN", "program": "dft", "energy_above_hull_meV_per_atom": 80, "magnetic_order": "none"}, "notes_on_the_results": {"notes": ["The free electrons' plasma energy is 3.87 eV (4.2 across c and 3.0 along c). The plasmon is given for light polarised across c, where the crystal conducts best. That polarisation's ε₁ first rises through zero at 0.61 eV, but with an ε₂ of 17 that is too damped to count as a plasmon. The lowest zero that is sharp, or has little loss, is the plasmon at 13.03 eV.", "Up to 8 eV, the mean ε₂ of the transitions between bands has local peaks of 51 at 1.2 eV and 6.4 at 6.2 eV. For light polarised across c, the ε₂ of the transitions between bands is already over 1 at 0.3 eV, the lowest energy that is looked at, so no onset is given. A clear window, in which it stays under 1 just above the plasmon, is looked for only where the plasmon lies under 5 eV.", "At 633 nm, depending on the polarisation, it reflects 61% across c and 64% along c, a contrast of 4 points by the unrounded values.", "The absorption of a small sphere of it in water has no strong, clear peak between 0.5 and 5 eV, but rises to 106 μm² per μm³ by 5 eV. The sphere's plasmon needs ε₁ near −3.5 and a small ε₂.", "From 1.42 eV to 1.73 eV, ε₁ is negative for one polarisation and positive for another, and that is the widest of several such stretches. But to count as hyperbolic it has to be larger in size than ε₂ in both, and no such range is 0.05 eV wide. Within that stretch it comes nearest at 1.56 eV, where ε is −2.5 + 34i across c and 2.7 + 38i along c.", "The remaining notes are on the crystal's structure and ground state.", "Another structure of this formula, one from OQMD in space group Amm2, lies 60 meV per atom below the crystal."]}, "run_times": {"this_property": ["r²SCAN single point with independent-particle optics (4 atoms, 576 k-points, 71 bands, k·p interpolation between the k-points): 41 s on 4 vCPUs (AMD EPYC)."]}}